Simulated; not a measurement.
{"series": "Cr on In's site in In2O3, at each charge, as a scatterer of heat", "what_changes": "the charge", "about": "These values are gathered from the members' own records, and the series may have further members that aren't given here. A pair of members is compared in the methods that have both. The methods disagree on it if two put it in opposite orders, each by more than any stated margin, and it's otherwise too close to tell if one is within that margin. Signs are counted likewise. A percentage is null where the mean size is within the margin. Agreement between methods doesn't show that they're right.", "quantities": [{"quantity": "the thermal resistivity that 1e20 defects per cm³ add at 300 K, in m K/kW", "methods_and_checks": ["Each value is from VASP's force constants in that method, our T-matrix for one defect, and phono3py's Boltzmann equation, with our own sum over the three lowest branches. HSE06 and PBEsol take part of their force constants from r²SCAN, so the three aren't independent. Scattering by free carriers is left out, and for dopants that give them the measured added resistivity is typically four times r²SCAN's. For other impurities r²SCAN's is typically off by a factor of 1.6, either way. Both missed our pass mark of 1.5. Defects nearly always lower the conductivity, so the tally of signs says little here."], "members": [{"member": "a charge of +1", "note": "It's at 24d (0.2838, 0, 0.25).", "r²SCAN": 5.51, "HSE06": 5.5, "PBEsol": 6.14}, {"member": "a charge of 0", "note": "It's at 24d (0.2838, 0, 0.25).", "r²SCAN": 3.66, "HSE06": 3.29, "PBEsol": 3.98}], "agreement": {"all methods": {"on_each_member's_sign": {"agree": 2, "disagree": 0}, "on_each_pair's_order": {"agree": 1, "disagree": 0}}, "HSE06 against r²SCAN": {"on_each_member's_sign": {"agree": 2, "disagree": 0}, "on_each_pair's_order": {"agree": 1, "disagree": 0}, "mean_difference": -0.19, "mean_absolute_difference_as_percent_of_the_mean_size": 4.1, "mean_absolute_difference_in_changes_between_members_as_percent_of_their_mean_size": 19.5}, "PBEsol against r²SCAN": {"on_each_member's_sign": {"agree": 2, "disagree": 0}, "on_each_pair's_order": {"agree": 1, "disagree": 0}, "mean_difference": 0.475, "mean_absolute_difference_as_percent_of_the_mean_size": 10.4, "mean_absolute_difference_in_changes_between_members_as_percent_of_their_mean_size": 16.8}}}, {"quantity": "the fall in the conductivity, as a mean over directions, at 300 K with 1e20 defects per cm³, in per cent", "methods_and_checks": ["Each value is from VASP's force constants in that method, our T-matrix for one defect, and phono3py's Boltzmann equation, with our own sum over the three lowest branches. HSE06 and PBEsol take part of their force constants from r²SCAN, so the three aren't independent. Scattering by free carriers is left out, and for dopants that give them the measured added resistivity is typically four times r²SCAN's. For other impurities r²SCAN's is typically off by a factor of 1.6, either way. Both missed our pass mark of 1.5. Defects nearly always lower the conductivity, so the tally of signs says little here."], "members": [{"member": "a charge of +1", "note": "It's at 24d (0.2838, 0, 0.25).", "r²SCAN": 6.6, "HSE06": 6.3, "PBEsol": 7.0}, {"member": "a charge of 0", "note": "It's at 24d (0.2838, 0, 0.25).", "r²SCAN": 4.5, "HSE06": 3.9, "PBEsol": 4.6}], "agreement": {"margin": 1.0, "all methods": {"on_each_member's_sign": {"agree": 2, "disagree": 0}, "on_each_pair's_order": {"agree": 1, "disagree": 0}}, "HSE06 against r²SCAN": {"on_each_member's_sign": {"agree": 2, "disagree": 0}, "on_each_pair's_order": {"agree": 1, "disagree": 0}, "mean_difference": -0.45, "mean_absolute_difference_as_percent_of_the_mean_size": 8.1, "mean_absolute_difference_in_changes_between_members_as_percent_of_their_mean_size": 14.3}, "PBEsol against r²SCAN": {"on_each_member's_sign": {"agree": 2, "disagree": 0}, "on_each_pair's_order": {"agree": 1, "disagree": 0}, "mean_difference": 0.25, "mean_absolute_difference_as_percent_of_the_mean_size": 4.5, "mean_absolute_difference_in_changes_between_members_as_percent_of_their_mean_size": 14.3}}}, {"quantity": "the guest's mean stiffness against being moved alone, as a change in per cent from that of the atom that it replaces", "methods_and_checks": ["Each value is from VASP's force constants in that method, our T-matrix for one defect, and phono3py's Boltzmann equation, with our own sum over the three lowest branches. HSE06 and PBEsol take part of their force constants from r²SCAN, so the three aren't independent. Scattering by free carriers is left out, and for dopants that give them the measured added resistivity is typically four times r²SCAN's. For other impurities r²SCAN's is typically off by a factor of 1.6, either way. Both missed our pass mark of 1.5."], "members": [{"member": "a charge of +1", "note": "It's at 24d (0.2838, 0, 0.25).", "r²SCAN": 25.0, "HSE06": 29.0, "PBEsol": 24.0}, {"member": "a charge of 0", "note": "It's at 24d (0.2838, 0, 0.25).", "r²SCAN": 1.0, "HSE06": 1.0, "PBEsol": 1.0}], "agreement": {"margin": 2.0, "all methods": {"on_each_member's_sign": {"agree": 1, "disagree": 0, "too_close_to_tell": 1}, "on_each_pair's_order": {"agree": 1, "disagree": 0}}, "HSE06 against r²SCAN": {"on_each_member's_sign": {"agree": 1, "disagree": 0, "too_close_to_tell": 1}, "on_each_pair's_order": {"agree": 1, "disagree": 0}, "mean_difference": 2.0, "mean_absolute_difference_as_percent_of_the_mean_size": 15.4, "mean_absolute_difference_in_changes_between_members_as_percent_of_their_mean_size": 16.7}, "PBEsol against r²SCAN": {"on_each_member's_sign": {"agree": 1, "disagree": 0, "too_close_to_tell": 1}, "on_each_pair's_order": {"agree": 1, "disagree": 0}, "mean_difference": -0.5, "mean_absolute_difference_as_percent_of_the_mean_size": 3.8, "mean_absolute_difference_in_changes_between_members_as_percent_of_their_mean_size": 4.2}}}]}